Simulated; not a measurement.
{"layers_of": "NH3", "formula": "H3N", "series": "Only the coverage changes.", "face": "ZrSi₂(021)", "about": "Part of a network of reactions for the thermal atomic layer deposition of ZrSi2 on itself. The slab was cut from the crystal at rev-vdW-DF2's lattice (a = 3.698, b = 14.789, c = 3.674 Å), and is 8.9 Å thick, with its lowest 56% of atoms held and Si outermost. In rev-vdW-DF2 it had the lowest surface energy, by only 2.8%, of 36 endings of 9 low-index faces that aren't polar, each in its smallest cell, at chemical potentials midway between those of the film's equilibria with its two neighbouring solids. In rev-vdW-DF2's tests of this slab with Cl, CO and an adatom, a finer k-mesh than the energies' moved an energy of adsorption by up to 0.02 eV (1.3%), a wider cell (where the site was the same) by 0.03 eV (2.3%), and more held layers by 0.10 eV (7.1%), where the percentages are of those energies' mean size. By rev-vdW-DF2's static energies this ending would take up more Si even at the film's Si-poor limit, so a lone fragment here binds to a face that would probably be partly covered.", "method": "Plane-wave PAW DFT in our DFT code. rev-vdW-DF2 made the structures and vibrations, from starts that learned potentials proposed, and r²SCAN+rVV10, optB88-vdW and RPBE are single points on those structures. optB88-vdW is close kin to rev-vdW-DF2, so their agreement shows little. RPBE has no dispersion, so it binds large fragments too weakly, to the slab and to each other. A star marks what is adsorbed. Energies are electronic, with no zero-point energy unless they say so. PET-MAD ran with D3 dispersion. The slab is Zr18Si36, with its lowest 30 atoms held, in a cell of 0.92 nm² by 25 Å, with a dipole correction. Its k-mesh is 2×2 shifted for structures and 3×3 for energies, which are extrapolated from a Gaussian smearing of 0.2 eV. Each energy had a search for lower electronic states. rev-vdW-DF2's also tested for a magnet, and the other methods have spin only where it found one. Each layer is the lowest that was found with every copy whole and touching the slab, and with no atom of the slab over about 1.8 Å from its site. It has to repeat with the cell, so an order that doesn't fit is missed. Copies may not come within bonding distance, of about 1.25 single bonds, except by metal, Si or B atoms, or as bare P. Nothing here tests a layer against breaking up, or against a compound of the film.", "known_errors": ["Against 9 binding energies of H, O and small molecules on Ru, Rh and Ir, derived from measurements, the mean absolute error was 0.33 eV (29% of the mean size) in rev-vdW-DF2, 0.49 (43%) in r²SCAN+rVV10, 0.33 (29%) in optB88-vdW and 0.29 (25%) in RPBE. In rev-vdW-DF2, all of them were too strong. RPBE's error is mostly that of NH₃ and two alkanes, which it binds too weakly or not at all. In rev-vdW-DF2, 7 differences between them of over 0.2 eV (0.61 on average) were 25% off, and 100% had the right sign. So rev-vdW-DF2 missed our pass mark (0.2 eV and 25%, with differences under 50% off and 85% right in sign). Trends between faces are barely tested. No measured case had a halogen, a precursor or a large ligand, or was on Mo or a compound.", "Against the 7 densest layers seen in vacuum on Ru and Rh, the mean absolute error was 0.10 of a layer (17% of the mean size) in rev-vdW-DF2, 0.14 (23%) in r²SCAN+rVV10, 0.10 (17%) in optB88-vdW and 0.08 (14%) in RPBE. Ours end where one more molecule binds by under 30 kT, partly at assumed temperatures, and Cl's and Br's were 56% and 31% too dense in rev-vdW-DF2, though slow sticking may limit the measured ones. Against 2 measured falls of binding with coverage on Ru, the mean absolute error was 0.18 eV (41% of the mean size) in rev-vdW-DF2, 0.15 (34%) in r²SCAN+rVV10, 0.18 (40%) in optB88-vdW and 0.07 (16%) in RPBE. So rev-vdW-DF2 met our pass mark (20% in the layers, and 0.2 eV and 50% in the falls). No measured case was of a large ligand, or on Mo or a compound.", "For 42 random fragments and faces, a search twice as long from another seed differed by 0.010 eV a copy on average over 216 counts (4% of their mean change with coverage), and 0.24 at worst, where no atom of the slab had moved by over 0.8 Å. Where one had, it was 0.037 eV a copy on average over 69 counts (11% of their mean change with coverage), and 0.23 at worst.", "In 54 random cases with no spin in the narrower cells, VASP's r²SCAN+rVV10 gave the changes in a copy's mean energy with coverage within 0.011 eV of this program's on average (2.4% of their mean size), and 0.05 eV at worst."], "search": "At each count the learned potential PET-MAD began 64 to 96 relaxations, of ordered and random arrangements and of changes to the lowest. Another learned potential also ranked the lowest, with short anneals. DFT relaxed up to 5 of each count, and a lower one may exist.", "reaction": "NH3(g) → NH3*", "how_to_read": "A further copy's energy is the mean for those added since the row before. Structures have z from the clean slab's highest atom, and leave out H. Distances between copies leave out H. Only the last listed copy vibrates, with everything else still, and it needn't be a typical one.", "clean_face_in_rev-vdW-DF2": {"sides_Å": [[9.95, 0.0], [-3.76, 9.21]], "repeats_of_its_smallest_cell": 3, "work_function_eV": 4.95, "highest_atoms_Å": "Si 7.22 1.83 -2.34; Si -0.66 4.90 -2.34; Si 1.40 7.97 -2.34; Si 4.32 6.01 -1.93; Si -3.57 9.08 -1.93; Si 2.26 2.94 -1.93; Zr 6.62 4.46 -1.29; Zr -1.27 7.53 -1.29; Zr 4.56 1.40 -1.29; Zr -0.40 2.49 -1.06; Zr 1.67 5.56 -1.06; Zr 3.73 8.63 -1.06; Si 3.88 4.08 -0.41; Si 5.93 7.15 -0.41; Si 1.81 1.01 -0.41; Si 7.02 1.96 0.00; Si -0.86 5.03 0.00; Si 1.20 8.10 0.00"}, "layers": [{"copies": 1, "per_nm²": 1.1, "each_further_copy_eV": {"rev-vdW-DF2": -0.96, "r²SCAN+rVV10": -1.02, "optB88-vdW": -0.96, "RPBE": -0.51, "range": "0.51 eV, 59% of their mean size (0.06 eV without RPBE)", "signs": "agree"}, "in_rev-vdW-DF2": {"copies_by_their_bonds": {"N to 1 Zr": 1}, "bonds_to_the_slab_Å": {"N–Zr": "2.43"}, "mean_bader_charge_e": 0.02, "work_function_eV": 4.16, "largest_move_of_a_slab_atom_Å": 0.17, "the_last_copy's_wavenumbers_cm-1": "101 158 223 287 554 566 1169 1574 1580 3306 3421 3429", "structure_Å": "N 1.94 5.38 1.52"}}, {"copies": 2, "per_nm²": 2.2, "each_further_copy_eV": {"rev-vdW-DF2": -0.77, "r²SCAN+rVV10": -0.81, "optB88-vdW": -0.78, "RPBE": -0.3, "range": "0.51 eV, 77% of their mean size (0.04 eV without RPBE)", "signs": "agree"}, "mean_of_all_copies_eV": {"rev-vdW-DF2": -0.87, "r²SCAN+rVV10": -0.92, "optB88-vdW": -0.87, "RPBE": -0.41}, "in_rev-vdW-DF2": {"copies_by_their_bonds": {"N to 1 Zr": 2}, "bonds_to_the_slab_Å": {"N–Zr": "2.45"}, "to_the_nearest_other_copy_Å": "4.12", "mean_bader_charge_e": 0.0, "work_function_eV": 3.56, "largest_move_of_a_slab_atom_Å": 0.15, "the_last_copy's_wavenumbers_cm-1": "109 161 224 277 527 555 1141 1559 1577 3293 3411 3426", "structure_Å": "N 3.89 8.28 1.51; N 0.00 2.48 1.51"}}, {"copies": 3, "per_nm²": 3.3, "each_further_copy_eV": {"rev-vdW-DF2": -0.59, "r²SCAN+rVV10": -0.63, "optB88-vdW": -0.59, "RPBE": -0.06, "range": "0.57 eV, 122% of their mean size (0.04 eV without RPBE)", "signs": "agree"}, "mean_of_all_copies_eV": {"rev-vdW-DF2": -0.77, "r²SCAN+rVV10": -0.82, "optB88-vdW": -0.78, "RPBE": -0.29}, "in_rev-vdW-DF2": {"copies_by_their_bonds": {"N to 1 Zr": 3}, "bonds_to_the_slab_Å": {"N–Zr": "2.45 to 2.51"}, "to_the_nearest_other_copy_Å": "4.17 to 4.28", "mean_bader_charge_e": -0.03, "work_function_eV": 3.19, "largest_move_of_a_slab_atom_Å": 0.18, "the_last_copy's_wavenumbers_cm-1": "108 170 219 270 519 544 1114 1550 1574 3287 3409 3426", "structure_Å": "N -0.19 2.07 1.49; N 6.22 4.67 1.33; N 2.05 5.59 1.49"}}, {"copies": 4, "per_nm²": 4.4, "each_further_copy_eV": {"rev-vdW-DF2": -0.48, "r²SCAN+rVV10": -0.51, "optB88-vdW": -0.49, "RPBE": 0.06, "range": "0.57 eV, 148% of their mean size (0.03 eV without RPBE)", "signs": "differ, but only by RPBE's"}, "mean_of_all_copies_eV": {"rev-vdW-DF2": -0.7, "r²SCAN+rVV10": -0.74, "optB88-vdW": -0.71, "RPBE": -0.2}, "in_rev-vdW-DF2": {"copies_by_their_bonds": {"N to 1 Zr": 4}, "bonds_to_the_slab_Å": {"N–Zr": "2.47 to 2.52"}, "to_the_nearest_other_copy_Å": "3.94 to 4.19", "mean_bader_charge_e": -0.05, "work_function_eV": 2.91, "largest_move_of_a_slab_atom_Å": 0.21, "the_last_copy's_wavenumbers_cm-1": "132 186 187 252 498 541 1083 1525 1573 3238 3360 3409", "structure_Å": "N 0.05 2.49 1.48; N 3.90 8.22 1.49; N 6.33 4.81 1.34; N 4.13 1.53 1.34"}}, {"copies": 5, "per_nm²": 5.5, "each_further_copy_eV": {"rev-vdW-DF2": -0.23, "r²SCAN+rVV10": -0.2, "optB88-vdW": -0.23, "RPBE": 0.36, "range": "0.59 eV, 231% of their mean size (0.03 eV without RPBE)", "signs": "differ, but only by RPBE's"}, "mean_of_all_copies_eV": {"rev-vdW-DF2": -0.61, "r²SCAN+rVV10": -0.64, "optB88-vdW": -0.61, "RPBE": -0.09}, "in_rev-vdW-DF2": {"copies_by_their_bonds": {"N to 1 Zr": 5}, "bonds_to_the_slab_Å": {"N–Zr": "2.48 to 2.54"}, "to_the_nearest_other_copy_Å": "3.65 to 3.88", "mean_bader_charge_e": -0.07, "work_function_eV": 2.7, "largest_move_of_a_slab_atom_Å": 0.19, "the_last_copy's_wavenumbers_cm-1": "150 188 195 244 500 532 1063 1513 1565 3201 3330 3404", "structure_Å": "N -0.06 2.33 1.48; N 4.01 8.39 1.48; N 6.35 4.75 1.32; N 1.87 5.43 1.48; N 4.19 1.53 1.32"}}, {"copies": 6, "per_nm²": 6.6, "each_further_copy_eV": {"rev-vdW-DF2": -0.17, "r²SCAN+rVV10": -0.17, "optB88-vdW": -0.18, "RPBE": 0.43, "range": "0.61 eV, 257% of their mean size (0.01 eV without RPBE)", "signs": "differ, but only by RPBE's"}, "mean_of_all_copies_eV": {"rev-vdW-DF2": -0.53, "r²SCAN+rVV10": -0.56, "optB88-vdW": -0.54, "RPBE": 0.0}, "in_rev-vdW-DF2": {"copies_by_their_bonds": {"N to 1 Zr": 6}, "bonds_to_the_slab_Å": {"N–Zr": "2.51 to 2.55"}, "to_the_nearest_other_copy_Å": "3.69 to 3.70", "mean_bader_charge_e": -0.09, "work_function_eV": 2.6, "largest_move_of_a_slab_atom_Å": 0.17, "the_last_copy's_wavenumbers_cm-1": "88 168 196 245 433 504 1073 1519 1560 3256 3390 3428", "structure_Å": "N 4.04 8.45 1.47; N 4.29 1.60 1.34; N -1.53 7.74 1.34; N 6.35 4.67 1.35; N 1.98 5.38 1.47; N -0.08 2.31 1.46"}}], "denser_layers": "With 7 copies PET-MAD's relaxations left no such layer: a copy rose out of contact with the slab (32 starts). DFT didn't try that count. So the last row is where the search ended, and a real layer may saturate before or after it.", "whether_the_methods_agree_on_further_copies": {"margin_eV": 0.05, "on_each_member's_sign": {"agree": 3, "disagree": 3}, "on_each_pair's_order": {"agree": 14, "disagree": 0, "too_close_to_tell": 1}}, "at_equilibrium": {"about": "Which of these counts, or none, has the lowest free energy under 10 Pa of NH3 as an ideal gas. Every copy is given the last one's harmonic vibrations, or the nearest row's where that copy isn't bound as most are, with modes under 50 cm⁻¹ raised to that. The entropy of their arrangement is left out, so it's rough, and it says nothing of how fast the layer forms, or of whether it reacts instead.", "°C": [200, 300, 400], "copies": {"rev-vdW-DF2": [0, 0, 0], "r²SCAN+rVV10": [0, 0, 0], "optB88-vdW": [0, 0, 0], "RPBE": [0, 0, 0]}, "the_next_lowest_in_rev-vdW-DF2": ["1, at +0.22 eV a cell", "1, at +0.45 eV a cell", "1, at +0.67 eV a cell"]}, "run_times": ["a search for a fragment's layers with the learned potential PET-MAD (90 atoms): 1,344 s on 16 vCPUs (Intel Xeon).", "anneals by molecular dynamics, and relaxations with a learned potential, and not DFT, 6 runs (58 to 78 atoms): 23 to 120 s each on one shared H100.", "relaxations with a learned potential, and not DFT, 6 runs (58 to 78 atoms): 1 to 3 s each on one shared H100.", "rev-vdW-DF2 relaxation of a slab in our DFT code, 24 runs (54 to 78 atoms): 18 to 208 s each on 16 vCPUs (AMD EPYC, Intel Xeon).", "rev-vdW-DF2 single point on a slab in our DFT code, with a search for lower electronic states, 8 runs (54 to 78 atoms): 11 to 807 s each on 16 vCPUs (AMD EPYC, Intel Xeon).", "r²SCAN+rVV10 single point on a slab in our DFT code, with a search for lower electronic states, 7 runs (54 to 78 atoms): 55 to 187 s each on 16 vCPUs (AMD EPYC, Intel Xeon).", "optB88-vdW single point on a slab in our DFT code, with a search for lower electronic states, 7 runs (54 to 78 atoms): 19 to 83 s each on 16 vCPUs (AMD EPYC, Intel Xeon).", "RPBE single point on a slab in our DFT code, with a search for lower electronic states, 7 runs (54 to 78 atoms): 16 to 36 s each on 16 vCPUs (AMD EPYC, Intel Xeon).", "rev-vdW-DF2 force constants of an adsorbate by finite differences in our DFT code, 6 runs (58 to 78 atoms): 142 to 634 s each on 16 vCPUs (AMD EPYC, Intel Xeon)."]}